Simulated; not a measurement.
{"material": "amorphous Sb₄₀S₅₀Te₁₀", "nominal_atomic_percent": {"S": 50.0, "Sb": 40.0, "Te": 10.0}, "how_its_cells_were_made": "A learned potential (a NEP) cooled 6 melts of about 100 atoms (starting temperature 1200 K) at 0.7 K/ps, under 0.3 GPa, and another, PET-MAD, annealed them. VASP, in r²SCAN+rVV10 without spin, then relaxed each glass's atoms and volume at 0 K. The melts were cooled under a load, which was chosen to bring six trial glasses near their measured densities. So fast a quench leaves more disorder than a real glass has, and the composition may really crystallise or unmix.", "cell": "Number 1 of 6. One cell's values scatter about the glass's.", "atoms_in_the_cell": {"S": 50, "Sb": 40, "Te": 10}, "structure": {"method": "A learned potential's quench, last relaxed in r²SCAN+rVV10 by our DFT code.", "cubic_cell_side_angstrom": 14.277, "positions_angstrom": {"S": [[3.98, 7.97, 12.11], [9.78, 4.61, 12.33], [2.83, 11.34, 13.6], [12.89, 11.16, 5.44], [6.52, 12.82, 3.55], [13.85, 14.09, 12.08], [8.45, 11.09, 12.9], [0.46, 8.13, 3.48], [2.9, 12.43, 2.71], [2.6, 0.66, 0.07], [10.88, 1.66, 12.69], [6.07, 3.18, 7.31], [10.8, 13.89, 4.63], [14.04, 13.16, 8.57], [5.07, 9.66, 4.52], [11.47, 6.85, 5.52], [7.55, 7.95, 12.85], [8.59, 1.74, 9.74], [13.55, 3.24, 10.53], [13.66, 13.69, 2.71], [5.52, 10.57, 0.95], [0.41, 7.77, 7.16], [2.04, 10.94, 6.13], [8.0, 9.59, 9.5], [4.74, 1.36, 2.94], [10.59, 12.85, 0.37], [2.93, 13.66, 10.88], [5.62, 11.79, 7.55], [7.12, 7.43, 2.31], [1.08, 7.26, 0.15], [7.44, 1.68, 0.82], [3.7, 6.8, 2.23], [7.11, 5.11, 10.13], [10.74, 5.6, 8.92], [11.87, 9.93, 8.32], [10.8, 1.83, 1.86], [6.59, 12.88, 10.54], [2.34, 5.42, 5.16], [1.43, 2.05, 3.67], [5.13, 2.12, 10.79], [13.68, 10.68, 0.89], [0.84, 7.0, 10.64], [1.99, 4.39, 8.25], [8.19, 0.13, 6.57], [13.53, 10.83, 11.13], [7.86, 6.31, 6.66], [10.38, 12.8, 10.23], [6.04, 4.17, 3.45], [2.41, 4.56, 12.57], [13.8, 1.88, 7.05]], "Sb": [[5.63, 7.49, 0.07], [7.55, 4.06, 1.46], [13.33, 8.2, 1.38], [6.96, 10.36, 3.02], [8.63, 13.34, 11.93], [5.0, 14.26, 12.0], [3.1, 6.05, 10.66], [11.0, 11.82, 6.88], [3.1, 10.29, 1.52], [0.37, 5.39, 6.62], [4.93, 13.43, 1.74], [9.84, 5.72, 4.11], [12.37, 1.33, 3.76], [11.51, 10.66, 13.91], [8.81, 0.33, 2.48], [2.52, 8.52, 6.09], [0.24, 10.76, 8.84], [4.29, 11.94, 5.44], [1.46, 5.99, 2.86], [0.15, 5.64, 12.68], [1.0, 2.28, 9.0], [5.48, 6.52, 3.92], [12.27, 0.42, 0.08], [1.96, 9.49, 12.2], [3.52, 2.28, 4.95], [0.43, 13.94, 6.34], [11.93, 12.04, 3.3], [6.58, 9.57, 7.38], [6.59, 0.99, 8.39], [11.09, 10.44, 10.66], [12.19, 1.09, 10.71], [9.92, 6.69, 0.23], [7.71, 1.76, 4.85], [9.32, 6.42, 10.84], [8.29, 4.17, 7.96], [1.26, 1.7, 12.49], [7.5, 3.11, 11.64], [2.55, 2.66, 1.51], [9.96, 7.48, 7.39], [6.68, 10.03, 11.55]], "Te": [[9.01, 10.22, 5.62], [3.09, 11.15, 9.98], [3.86, 8.51, 8.63], [11.76, 5.33, 2.04], [10.13, 9.25, 1.66], [14.15, 3.06, 0.4], [11.83, 7.62, 12.65], [10.15, 3.18, 5.4], [5.61, 4.64, 13.82], [3.17, 0.31, 7.0]]}}, "density": {"method": "The volume that VASP's r²SCAN+rVV10 gave after the learned potential's quench.", "known_error": "It was about 4% under the measured density in 32 chalcogenide glasses and films.", "g_per_cm3": 4.42}, "thermal_conductivity": {"method": "Calculated by the harmonic theory of Allen and Feldman, in r²SCAN+rVV10 without spin, by our plane-wave PAW DFT code. That relaxed the cell's atoms again at its volume, to 0.003 eV/Å, and found its force constants by perturbation theory, at 300 eV and Γ. They were interpolated to 4×4×4 wavevectors, with the long-ranged forces of the Born charges. A mode's diffusivity sums its couplings to the others by the heat flux, and we gave that sum's delta function a Gaussian's standard deviation of 0.42 meV, which is four spacings of the lower half of the modes. The modes have Bose–Einstein statistics, and the structure is frozen at every temperature. Anharmonicity, the long free paths of sound waves, any electrons' heat and a film's interfaces are left out.", "known_error": "It usually reads low, and it failed its check on changes. For about 35 chalcogenide glasses and films at room temperature, it gave a median of about 0.75 of the measured value, and 0.6 to 1.15 for eight in ten. Most bulk selenides read about 0.7, as did Ge₂Sb₂Te₅, the best-measured film, while one laboratory's films and two Te-rich glasses mostly read high. It followed the changes among bulk Ge–Ga–Se glasses, but among like tellurides it did worse than assuming none. Other temperatures are unchecked, and many such glasses soften or crystallise below 600 K.", "cautions": ["Some of these results are doubtful; see the notes after them."], "at_300_k_w_per_m_k": 0.212, "along_x_y_and_z_at_300_k_w_per_m_k": [0.177, 0.231, 0.227], "by_temperature_w_per_m_k": {"100 K": 0.173, "150 K": 0.193, "200 K": 0.203, "250 K": 0.208, "300 K": 0.212, "400 K": 0.215, "500 K": 0.217, "600 K": 0.218}, "notes_on_the_results": {"cautions": ["In this cell, some interpolated modes away from Γ are imaginary, and are left out."]}}, "dielectric_response": {"method": "Perturbation theory in r²SCAN+rVV10 by our DFT code, on one shifted k-point, with the ions' part from the harmonic modes at Γ. One soft mode can dominate that part in a cell.", "known_error": "These weren't checked against measurements, and defect levels in a quenched cell's gap can inflate them. In 99 chalcogenide cells the electronic constant was a median 6% above that of a method in VASP, and the static one 9%.", "electronic_dielectric_constant": 9.91, "static_dielectric_constant": 55.0, "mean_born_charges_e": {"S": -2.37, "Sb": 3.44, "Te": -1.94}}, "run_times": ["r²SCAN+rVV10 relaxation, perturbation theory with a field and Allen–Feldman sums in our DFT code (100 atoms): 784 s on 16 vCPUs (AMD EPYC)."]}